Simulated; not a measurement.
{"formula": "Mn2CrAl", "space_group": "Fm-3m", "property": "magnetic ground state among collinear orders", "method": {"name": "r²SCAN", "program": "dft", "known_error": "On metals of V to Ni other than oxides and halides in our tests, it told rightly whether a magnet has a net moment or is an antiferromagnet in 82 of 96, made strong magnets' net moments 14% too large on average, and gave moments to 13 of 22 that have no magnetic order. Its competing phases and elements may have used any of our builds. Put on one zero, their energies agreed within 0.13 meV per atom in nine of ten, but about one magnetic run in fifty ended in another state."}, "notes": ["The moments are spins alone, and a site's is that within a sphere whose radius is about 0.4 of its atom's shortest bond.", "Moments that are too large can reverse the polarisation's sign, as they do in iron.", "In our tests r²SCAN made most magnetic metals' net moments too large, a few by over half. A weak moment can be several times too large, and even a large one may not be real.", "r²SCAN's large moments on Mn made several metals' volumes over 5% too large in our tests."], "caution": "Some of these results are doubtful; see the notes after them.", "structure": {"cell": {"a": 6.139}, "sites": [["Mn", "8c", 0.25, 0.25, 0.25], ["Cr", "4a", 0, 0, 0], ["Al", "4b", 0.5, 0.5, 0.5]], "relaxed_in": "r²SCAN", "starting_structure": "a calculated one from the Materials Project"}, "values": {"magnetic_order": "ferrimagnetic", "kind_of_order_is_decided_in_this_method": true, "net_moment_μB_per_formula_unit": 4.38, "magnetisation_T": 0.88, "site_moments_μB": {"Mn": 3.73, "Cr": -3.02}, "spin_polarisation_at_fermi_level_percent": -25, "list_of_orders": [{"order": "the ground state's order (spins opposed in all of the Cr–Mn pairs at 2.66 Å and none of the Mn–Mn pairs at 3.07 Å)", "energy_meV_per_magnetic_atom": 0}, {"order": "spins opposed in 3/4 of the Cr–Mn pairs at 2.66 Å and half of the Mn–Mn pairs at 3.07 Å", "energy_meV_per_magnetic_atom": 248}, {"order": "spins opposed in half of the Cr–Mn pairs at 2.66 Å and all of the Mn–Mn pairs at 3.07 Å", "energy_meV_per_magnetic_atom": 249}]}, "ground_state": {"method": "r²SCAN", "program": "dft", "energy_above_hull_meV_per_atom": 0}, "notes_on_the_results": {"notes": ["By their coarse meshes of k-points, the list's energies can be several meV off.", "The polarisation is averaged over about 0.1 eV, and is negative since it favours the minority spin.", "Spins are opposed in all of the Cr–Mn pairs at 2.66 Å and in none of the Mn–Mn pairs at 3.07 Å.", "This is the lowest state found from seven collinear starts. The list's distances and energies, per Mn or Cr atom, are from rougher runs with fewer k-points, on the structure relaxed from parallel spins. Some spins of a parallel start turned over by themselves, so there is no relaxed parallel state to compare with. The list leaves out further states, from +271 up."]}}